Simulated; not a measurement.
{"formula": "Pa2GeAs3", "space_group": "P-4m2", "property": "Bader charges", "method": {"name": "r²SCAN, with Bader's analysis of the density", "program": "our DFT code", "known_error": "In our tests on over 100 crystals, our DFT code's and VASP's mean charges of an element differed by 0.01 e in the median, and by about 0.3 e at most, in perchlorates, where our DFT code's match a calculation with all the electrons."}, "notes": ["Sites are numbered by element in the order of the structure's list, and are given only where an element's atoms differ by 0.05 e or more.", "A Bader charge is not an oxidation state: in a salt it's usually smaller, and in an alloy it also counts how the atoms share the space.", "Our own script averages the atoms' charges, and gives any maximum of the density on a bond between two like atoms of a non-metal or metalloid to those atoms.", "Electrons between the atoms, as in an electride, count as an atom's unless the density has a maximum there.", "The values leave out spin–orbit coupling.", "The remaining notes are on the crystal's structure and ground state.", "Few compounds of Pa have been made, so a missing competing phase is likelier than usual.", "DFT can miss strong correlation in the 5f bands of protactinium, so the real states at the Fermi level may be quite different."], "values": {"mean_charges_e": {"Pa": 1.78, "Ge": -0.35, "As": -1.07}, "charges_of_unlike_sites_e": {"As1": -0.79, "As2": -1.21}, "mean_basin_volumes_Å3": {"Pa": 20.1, "Ge": 19.6, "As": 23.7}}, "structure": {"cell": {"a": 3.99, "c": 8.223}, "sites": [["Pa", "2g", 0, 0.5, 0.2826], ["Ge", "1a", 0, 0, 0], ["As", "1b", 0.5, 0.5, 0], ["As", "2g", 0, 0.5, 0.6396]], "relaxed_in": "r²SCAN", "starting_structure": "a calculated one from the Alexandria database"}, "ground_state": {"method": "r²SCAN", "program": "our DFT code", "energy_above_hull_meV_per_atom": 0, "magnetic_order": "none"}, "run_times": {"this_property": ["Our DFT code, r²SCAN single point with Bader charges (6 atoms, 648 k-points): 20 s on 4 vCPUs (AMD EPYC)."]}}